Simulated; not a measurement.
{"formula": "EuCu4P3", "space_group": "P4/mmm", "property": "optical response and colour of a metal", "method": {"name": "r²SCAN", "program": "dft", "known_error": "In our tests on 21 metals, its reflectance near 633 nm missed the measured one by 4 percentage points in the median, but by 19 to 28 in copper, TiN and AuAl₂, and in an earlier test by 38 in VN."}, "notes": ["The spectrum is that of independent particles, without local fields or spin–orbit coupling. The free electrons' damping isn't calculated, but taken as 0.1 eV. The transitions between bands are smeared by 0.1 eV, and their lifetimes, which would smooth peaks and dips, are left out.", "A reflectance is a flat surface's at normal incidence, and the colour is that of its mirror reflection in daylight. They and ε are means over polarisations. The film is free-standing and has that mean ε, and the sunlight is AM1.5G. The sphere is far smaller than the wavelength, and a value for a range is a mean over photon energy.", "r²SCAN puts the filled d bands of Cu too high, so any transitions from them begin too low, in a true metal by some tenths of an eV. These are the figures of the magnetic order that is given, and can change much with that order. The plasma energy and colour can be far off if the moments are false. r²SCAN misplaces the f levels of Eu, so the transitions from or to them are unreliable.", "The lowest plasmon is taken as the first energy at which ε₁ rises through zero with an ε₂ under 2, or under 5 if that zero is sharp. The strongest peak of energy loss can lie far higher. Over 8 eV ε₁ often grazes zero, so the plasmon can be many eV wide, and another zero could have counted. Its energy hasn't been tested against measurement.", "The remaining notes are on the crystal's structure and ground state.", "r²SCAN puts Eu's filled 4f levels too high, which narrows the gap of a compound of divalent Eu or closes it, and its volume can be 5% too small. It also binds trivalent Eu too weakly, by about 0.6 eV for each Eu atom beyond its usual error, in our test against measurement.", "r²SCAN can choose the wrong magnetic order in a metal."], "structure": {"cell": {"a": 4.011, "c": 7.426}, "sites": [["Eu", "1a", 0, 0, 0], ["Cu", "4i", 0, 0.5, 0.3255], ["P", "1b", 0, 0, 0.5], ["P", "2h", 0.5, 0.5, 0.1528]], "relaxed_in": "r²SCAN", "starting_structure": "a measured one from the Crystallography Open Database"}, "values": {"unscreened_plasma_energy_of_free_electrons_eV": 3.74, "least_unscreened_plasma_energy_over_polarisations_eV": 3.64, "polarisation_of_plasmon_and_onset": "none, as they are those of the mean ε", "lowest_plasmon_eV": 17.19, "interband_onset_eV": null, "reflectance_percent": {"450 nm": 43, "550 nm": 34, "633 nm": 34, "650 nm": 34}, "permittivity_at_633_nm": {"ε1": 6.4, "ε2": 9.1}, "interband_ε2": {"0.5 eV": 29, "0.75 eV": 29, "1 eV": 14, "1.25 eV": 9.1, "1.5 eV": 8.8, "2 eV": 8.8, "3 eV": 16, "5 eV": 8.6}, "colour_CIELAB": {"L*": 66, "a*": 2, "b*": -9, "C*": 9}, "sunlight_absorbed_by_an_opaque_piece_percent": 55, "daylight_through_a_10_nm_film_percent": 41, "width_of_hyperbolic_range_eV": 0.0, "absorption_of_a_small_sphere_in_water_um2_per_um3": {"400 to 700 nm": 10, "700 to 1350 nm": 11}, "mean_interband_ε2_from_800_to_2500_nm": 17}, "ground_state": {"method": "r²SCAN", "program": "dft", "energy_above_hull_meV_per_atom": 0, "magnetic_order": "ferromagnetic"}, "notes_on_the_results": {"notes": ["The free electrons' plasma energy is 3.74 eV (3.8 across c and 3.6 along c). The mean ε₁ first rises through zero at 1.30 eV, but with an ε₂ of 9.7 that is too damped to count as a plasmon. The lowest zero that is sharp, or has little loss, is the plasmon at 17.19 eV.", "Up to 8 eV, the mean ε₂ of the transitions between bands has local peaks of 17 at 3.1 eV and 8.6 at 7.0 eV. It is already over 1 at 0.3 eV, the lowest energy that is looked at, so no onset is given. A clear window, in which it stays under 1 just above the plasmon, is looked for only where the plasmon lies under 5 eV.", "At 633 nm, by axis, ε is 6.6 + 7.1i across c and 6.1 + 13i along c. Depending on the polarisation, it reflects 30% across c and 41% along c, a contrast of 11 points.", "Between 0.5 and 5 eV, a small sphere of it in water absorbs with its most prominent peak at 1.38 eV, where its cross-section for each volume is 17 μm² per μm³ and ε is −1.9 + 6.4i for the polarisation that absorbs most. By 5 eV that cross-section has risen further, to 53. The sphere's plasmon needs ε₁ near −3.5 and a small ε₂.", "From 4.68 eV to 5.18 eV, ε₁ is negative for one polarisation and positive for another, and that is the widest of several such stretches. But to count as hyperbolic it has to be larger in size than ε₂ in both, and no such range is 0.05 eV wide. Within that stretch it comes nearest at 4.88 eV, where ε is −0.81 + 9.4i across c and 1.2 + 7.9i along c."]}, "run_times": {"this_property": ["r²SCAN single point with independent-particle optics (8 atoms, 784 k-points, 49 empty bands, spin-polarised): 32 min on 4 vCPUs (AMD EPYC)."]}}